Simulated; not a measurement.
{"formula": "Ge2Sb2Se5", "space_group": "P-3m1", "property": "point defect", "of": {"defect": "Se vacancy", "site": ["Se", "2d", "1/3", "2/3", 0.4114]}, "method": {"name": "r²SCAN+rVV10 supercell at one k-point, searched from several starting structures in PBEsol, corrected for its size, and set against HSE06's band edges", "program": "VASP 6.6.1, with our DFT code for the band edges and the permittivity, and pydefect 0.10.1 for the correction", "known_error": "Seven anion vacancies' levels were 0.6 eV from measured ones on average; formation energies were 0.5 eV off for Schottky and Frenkel pairs, nearly all in halides, and a like calculation of neutral oxygen vacancies was 0.8 eV off."}, "caution": "Some of these results are doubtful; see the notes after them.", "values": {"host_band_gap_eV": 0.46, "stable_charges": [2, 0], "further_charges_may_be_stable": true, "transition_levels": [{"charges": "+2/0", "above_valence_band_eV": 0.24, "below_conduction_band_eV": 0.23}], "formation_energy_with_fermi_level_at_valence_band_top_eV": {"+2": 0.34, "+1": 0.69, "0": 0.82}, "formation_energy_with_fermi_level_in_mid_gap_eV": 0.81, "growth_for_these_energies": {"favours_the_defect": "most", "chemical_potentials_from_elements_at_0_K_eV": {"Se": -0.48}, "in_equilibrium_with": ["the phases into which the crystal would decompose, in its place", "elemental Sb", "solid Sb₂Se₃ from the Materials Project"]}, "opposite_growth": {"chemical_potentials_from_elements_at_0_K_eV": {"Se": -0.42}, "in_equilibrium_with": ["the phases into which the crystal would decompose, in its place", "solid GeSe from Alexandria", "solid GeSe₂ from the Materials Project"], "adds_to_formation_energy_eV": 0.06}}, "structure": {"cell": {"a": 3.997, "c": 16.174}, "sites": [["Ge", "2d", "1/3", "2/3", 0.0998], ["Sb", "2c", 0, 0, 0.3156], ["Se", "1a", 0, 0, 0], ["Se", "2d", "1/3", "2/3", 0.4114], ["Se", "2d", "1/3", "2/3", 0.8027]], "relaxed_in": "r²SCAN+rVV10", "starting_structure": "a calculated one, made by putting other elements into a structure from the Materials Project or the Crystallography Open Database and relaxing it with the learned potential PET-OMat"}, "ground_state": {"method": "r²SCAN+rVV10", "program": "our DFT code", "energy_above_hull_meV_per_atom": 41, "magnetic_order": "none"}, "notes_on_the_results": {"notes": ["Charges from +2 to 0 were calculated, in a supercell of 63 atoms whose images lie 10.6 Å apart. There, at one mean-value k-point, away from Γ, VASP relaxed nine defect structures with PBEsol, and then, with r²SCAN+rVV10, the best at each charge that the defect held. A relaxation stops, often at its first step in the second functional, once it is predicted to gain under 4 meV more in the first or 8 meV in the second, and that gain is counted. One that runs out of steps may have up to 50 meV left. The size correction (after Kumagai and Oba) uses a static permittivity taken as 29 to over 200 by axis. In our DFT code's perturbation theory with r²SCAN a polar vibration is imaginary, at 64i cm⁻¹, perhaps only for want of k-points, and that vibration is taken as real and very soft. That functional gives this crystal a direct gap of only 0.33 eV, so the permittivity is a rough one, from a coarse k-mesh that avoids the points of high symmetry. Of three sites it is on the one that is lowest at a charge of +2, by 0.18 and 0.36 eV in PBEsol. Its other charges were started only there, and on another site its levels may differ.", "Aligned by the mean electrostatic potential, HSE06's valence-band top lies 0.07 eV below r²SCAN+rVV10's, and its conduction-band bottom 0.07 eV above r²SCAN+rVV10's, whose gap is 0.32 eV with the supercell's settings. These values leave out spin–orbit coupling, which narrows the ground state's gap by 0.07 eV. Unless it is said below, a deep level stays put while those edges move, so its depth changes by that edge's shift.", "The level (+2/0) takes more than one electron at once (negative U), and there the charge +1 lies 0.11 eV higher.", "At a charge of +2, its 3 nearest Sb (at first 2.78 Å away) move about 0.05 Å outwards. At a charge of 0, its 3 nearest Sb (at first 2.78 Å away) move by up to 0.1 Å outwards and 0.4 Å inwards.", "These energies put the crystal 41 meV per atom above its competing phases of other formulas, so it is taken as level with them, which narrows the chemical potentials' range or fixes them.", "No run was made at a negative charge, since the search stops where PBEsol shows no level of the defect's own for more electrons, so such a state isn't ruled out. That near the valence-band top, and at so high a charge, (+2/0) may not lie in the gap at all, given the error of the correction for the cell's size.", "The remaining notes are on the crystal's structure and ground state.", "In r²SCAN+rVV10, a gap as narrow as this crystal's is often half the real one, or less."]}, "run_times": {"this_property": ["Our DFT code, r²SCAN single point, 2 runs (9 atoms): 6 s (72 k-points) and 9 s (225 k-points) on 4 vCPUs (AMD EPYC).", "Our DFT code, r²SCAN single point with band energies, 4 runs (9 atoms, 144 k-points): from 8 s (bands at 4 k-points) to 16 s (bands at 95 k-points) on 4 vCPUs (AMD EPYC), summing to 43 s.", "Our DFT code, HSE06 single point with band energies (9 atoms, 98 k-points, bands at 3 k-points): 82 s on 16 vCPUs (AMD EPYC).", "Our DFT code, r²SCAN DFPT permittivity and Born charges with their ground state (9 atoms, 36 k-points): 7.1 min on 4 vCPUs (AMD EPYC).", "Our DFT code, r²SCAN DFPT Γ-point phonons with their ground state (9 atoms, 36 k-points): 4.0 min on 16 vCPUs (AMD EPYC).", "pydefect, finite-size charge corrections, 8 runs: 2 to 3 s each on 4 vCPUs (Intel Xeon), summing to 18 s.", "Its runs, timed or not, include those on the perfect crystal, and any on an element, but not those behind its hull of competing phases."]}}